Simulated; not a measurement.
{"formula": "InNbB2O6", "space_group": "Pmn2_1", "property": "electric field gradients and quadrupole couplings", "method": {"name": "r²SCAN", "program": "dft", "known_error": "In our tests on 74 crystals, 83 quadrupole couplings of various elements lay typically 10% from the measured ones, and within 25% four times in five, though small ones can be far off."}, "notes": ["The gradients are for atoms at rest. Vzz is the tensor's principal value of largest size. A coupling is the size of eQVzz/h, for the isotope's tabulated quadrupole moment Q (Stone, IAEA, INDC(NDS)-0833, 2021). A site's number counts its element's sites in the structure's order.", "Spin–orbit coupling is left out, which can move the gradients at and beside In. In our tests it moved some heavy elements' by next to nothing, and Bi's in Bi₂Se₃ by over half.", "The remaining notes are on the crystal's structure and ground state.", "The gap in r²SCAN is typically 20 to 30% too narrow, by our tests."], "caution": "Some of these results are doubtful; see the notes after them.", "values": {"sites": {"In": {"Vzz_1e21_V_per_m2": 3.88, "asymmetry": 0.82, "Vzz_axis": "at 69° to its shortest bond (to O)", "isotope": "115In", "quadrupole_coupling_size_MHz": 72.3, "highest_NQR_line_MHz": 11.4}, "Nb": {"Vzz_1e21_V_per_m2": -3.07, "asymmetry": 0.13, "isotope": "93Nb", "quadrupole_coupling_size_MHz": 23.8, "highest_NQR_line_MHz": 3.95}, "B": {"Vzz_1e21_V_per_m2": 2.54, "asymmetry": 0.27, "isotope": "11B", "quadrupole_coupling_size_MHz": 2.49, "highest_NQR_line_MHz": 1.26}, "O1": {"Vzz_1e21_V_per_m2": -0.88, "asymmetry": 0.16, "isotope": "17O", "quadrupole_coupling_size_MHz": 0.543, "highest_NQR_line_MHz": 0.162}, "O2": {"Vzz_1e21_V_per_m2": 7.7, "asymmetry": 0.26, "isotope": "17O", "quadrupole_coupling_size_MHz": 4.77, "highest_NQR_line_MHz": 1.41}, "O3": {"Vzz_1e21_V_per_m2": 5.22, "asymmetry": 0.55, "isotope": "17O", "quadrupole_coupling_size_MHz": 3.23, "highest_NQR_line_MHz": 0.922}, "O4": {"Vzz_1e21_V_per_m2": 6.24, "asymmetry": 0.59, "isotope": "17O", "quadrupole_coupling_size_MHz": 3.86, "highest_NQR_line_MHz": 1.09}}}, "structure": {"cell": {"a": 7.544, "b": 3.966, "c": 9.432}, "sites": [["In", "2a", 0, 0.1335, 0], ["Nb", "2a", 0, 0.6795, 0.3902], ["B", "4b", 0.1652, 0.471, 0.6785], ["O", "2a", 0, 0.1303, 0.3936], ["O", "2a", 0, 0.4117, 0.7413], ["O", "4b", 0.1799, 0.6187, 0.5497], ["O", "4b", 0.1912, 0.6289, 0.2532]], "relaxed_in": "r²SCAN", "starting_structure": "a calculated one from the Open Quantum Materials Database"}, "ground_state": {"method": "r²SCAN", "program": "dft", "energy_above_hull_meV_per_atom": 55, "magnetic_order": "none"}, "notes_on_the_results": {"notes": ["By Löwdin's projections, In's p orbital along the axis of Vzz holds 0.15 electrons, and the two across it 0.22 each on average. These counts move charge from anions to cations, so they compare only between sites with like neighbours, and to about 0.03 electron. In our tests an imbalance of under 0.2 electron followed the gradient poorly.", "Where the asymmetry is near 1, Vzz's sign and axis say little."]}, "run_times": {"this_property": ["r²SCAN single point with electric field gradients (20 atoms, 144 k-points): 25 s on 4 vCPUs (AMD EPYC).", "r²SCAN single point (20 atoms, 144 k-points): 35 s on 4 vCPUs (AMD EPYC).", "Together these used 4.0 vCPU-minutes."]}}